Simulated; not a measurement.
{"formula": "Sr2Pt4AuAs3", "space_group": "P-4m2", "property": "electric field gradients and quadrupole couplings", "method": {"name": "r²SCAN", "program": "dft", "known_error": "These runs use's own PAW data, which differ from the ground state's."}, "notes": ["The gradients are for atoms at rest. Vzz is the tensor's principal value of largest size. A coupling is the size of eQVzz/h, for the isotope's tabulated quadrupole moment Q (Stone, IAEA, INDC(NDS)-0833, 2021). A site's number counts its element's sites in the structure's order.", "Spin–orbit coupling is left out, which can move the gradients at and beside Pt and Au. In our tests it moved some heavy elements' by next to nothing, and Bi's in Bi₂Se₃ by over half."], "caution": "Some of these results are doubtful; see the notes after them.", "structure": {"cell": {"a": 4.525, "c": 9.948}, "sites": [["Sr", "2g", 0, 0.5, 0.2541], ["Pt", "1a", 0, 0, 0], ["Pt", "1b", 0.5, 0.5, 0], ["Pt", "2g", 0, 0.5, 0.6365], ["Au", "1c", 0.5, 0.5, 0.5], ["As", "1d", 0, 0, 0.5], ["As", "2g", 0, 0.5, 0.8791]], "relaxed_in": "r²SCAN", "starting_structure": "a calculated one from the Alexandria database"}, "values": {"sites": {"Sr": {"Vzz_1e21_V_per_m2": 0.69, "asymmetry": 0.18, "isotope": "87Sr", "quadrupole_coupling_size_MHz": 5.07, "highest_NQR_line_MHz": 0.843}, "Pt1": {"Vzz_1e21_V_per_m2": null}, "Pt2": {"Vzz_1e21_V_per_m2": null}, "Pt3": {"Vzz_1e21_V_per_m2": null}, "Au": {"Vzz_1e21_V_per_m2": 6.99, "asymmetry": 0.0, "Vzz_axis": "along c", "isotope": "197Au", "quadrupole_coupling_size_MHz": 92.5, "highest_NQR_line_MHz": 46.3}, "As1": {"Vzz_1e21_V_per_m2": -6.13, "asymmetry": 0.0, "isotope": "75As", "quadrupole_coupling_size_MHz": 46.1, "highest_NQR_line_MHz": 23.1}, "As2": {"Vzz_1e21_V_per_m2": -2.82, "asymmetry": 0.22, "isotope": "75As", "quadrupole_coupling_size_MHz": 21.2, "highest_NQR_line_MHz": 10.7}}}, "ground_state": {"method": "r²SCAN", "program": "dft", "energy_above_hull_meV_per_atom": 106, "magnetic_order": "none"}, "notes_on_the_results": {"notes": ["In 10²¹ V/m², Vzz comes out as +8.88 (asymmetry 0.00) at Pt1, +10.1 (asymmetry 0.00) at Pt2 and +9.61 (asymmetry 0.51) at Pt3. That isn't given as a value, since it's what is left of large parts that cancel, on which our codes have disagreed.", "By Löwdin's projections in the DFT code, Au's d orbitals hold 9.70 electrons, and dxy + dx²−y² − (dxz + dyz)/2 − dz² is −0.01, with z along the axis of Vzz. These counts move charge from anions to cations, so they compare only between sites with like neighbours, and to about 0.03 electron. A positive imbalance makes Vzz more positive, but uneven p orbitals, which aren't counted, often outweigh it.", "The gradient at Au is less sure than the known error says. Those of linear gold(I) were 11 to 38% too small, and those of square-planar gold(III) up to 1.9 mm/s off, most of all where the measured one is near zero.", "At Sr, As1 and As2, a coarser mesh of k-points may change the gradient by up to a quarter, or by 0.04 × 10²¹ V/m² where it is small."]}, "run_times": {"this_property": ["r²SCAN single point with electric field gradients (10 atoms, 1,960 k-points): 4.0 min on 4 vCPUs (Intel Xeon).", "r²SCAN single point with electric field gradients on a coarser k-mesh as a check (10 atoms, 968 k-points): 49 s on 4 vCPUs (Intel Xeon).", "r²SCAN single point (10 atoms, 432 k-points): 90 s on 4 vCPUs (Intel Xeon).", "Together these used 25 vCPU-minutes."]}}